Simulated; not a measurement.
{"formula": "Ge2As2Se5", "space_group": "P-3m1", "property": "band gap", "method": {"name": "HSE06, without phonons or spin–orbit coupling, but for the values that name the coupling", "program": "dft"}, "notes": ["HSE06's band edges were sought on its k-mesh, at points where the ground state's bands lie at or near their edges, and where its own levels pointed to a narrower gap. So a place that symmetry doesn't fix is usually taken from those bands, and is only rough.", "Coordinates of k are in the reciprocal axes of the conventional cell."], "values": {"band_gap_eV": 0.74, "gap_type": "direct", "valence_top_at": "near k = (0, 0.06, 0.38)", "conduction_bottom_at": "near k = (0, 0.06, 0.38)", "least_direct_gap_eV": 0.74, "band_gap_with_spin_orbit_eV": 0.7}, "structure": {"cell": {"a": 3.849, "c": 15.819}, "sites": [["Ge", "2d", "1/3", "2/3", 0.1059], ["As", "2c", 0, 0, 0.3195], ["Se", "1a", 0, 0, 0], ["Se", "2d", "1/3", "2/3", 0.408], ["Se", "2d", "1/3", "2/3", 0.7919]], "relaxed_in": "r²SCAN+rVV10", "starting_structure": "a calculated one from the Alexandria database"}, "ground_state": {"method": "r²SCAN+rVV10", "program": "dft", "energy_above_hull_meV_per_atom": 98, "band_gap_eV": 0.56, "magnetic_order": "none"}, "notes_on_the_results": {"notes": ["The gap with spin–orbit coupling is HSE06's, less the 0.04 eV that the coupling takes from the gap in r²SCAN on this structure."], "on_the_method": {"known_error": "In our tests on 27 semiconductors to which it gave under 1 eV, HSE06 missed the measured gap by 0.2 eV on average."}}, "run_times": {"this_property": ["HSE06 single point with band energies (9 atoms, 98 k-points, bands at 6 k-points): 31 s on 16 vCPUs (AMD EPYC).", "r²SCAN single point, 2 runs (9 atoms): 6 s (72 k-points) and 9 s (225 k-points) on 4 vCPUs (AMD EPYC).", "r²SCAN single point with band energies, 4 runs (9 atoms, 144 k-points): from 9 s (bands at 30 k-points) to 15 s (bands at 97 k-points) on 4 vCPUs (AMD EPYC), summing to 47 s.", "r²SCAN+SOC single point with band energies (9 atoms, 98 k-points, with a search for the band edges over many further k-points): 11 s on 16 vCPUs (AMD EPYC).", "Together these used 15 vCPU-minutes.", "Of these, the runs added for a study of the band edges with spin–orbit coupling (methods run: r²SCAN, r²SCAN+SOC) used 7.1 vCPU-minutes.", "A calculation may also rest on runs that weren't added for it."]}}